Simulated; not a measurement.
{"formula": "TiAu3", "space_group": "Pmmn", "property": "relaxed structure and formation energy", "method": {"name": "r²SCAN", "program": "our DFT code", "known_error": "On alloys and other crystals with few anions or none in our tests, it missed measured formation enthalpies by 0.05 eV per atom and volumes by 1.5% on average. Its competing phases and elements may have used any of our builds. Put on one zero, their energies agreed within 0.13 meV per atom in nine of ten, but about one magnetic run in fifty ended in another state."}, "notes": ["A learned potential took the relaxation's first steps, and DFT finished it. No distortion of lower symmetry was looked for, except any that an order of spins or orbitals brings, so the crystal may be unstable against one.", "The values with spin–orbit coupling rest on a further run, with no atom moved and the spins started along c. All the others leave it out. In our tests on six compounds, our DFT code and VASP differed by 0.01 eV per atom on average in the coupling's effect on the formation energy.", "The hull is built from a list of measured and predicted phases of these elements, in the same method. Most of those were relaxed by a learned potential and then loosely by DFT, which in a few left the potential's cell as it was.", "In our tests the cohesive energies of 22 transition metals missed by 0.4 eV per atom on average, and a compound carries its elements' errors in proportion.", "The states at the Fermi level are averaged over about 0.1 eV.", "A label such as Au1 counts that element's sites, in the structure's order.", "The formation energy is relative to ω-Ti (lower in r²SCAN than its usual form) and fcc Au.", "r²SCAN can give a metal moments that are too large, or that the real one lacks, and can choose the wrong order."], "caution": "Some of these results are doubtful; see the notes after them.", "values": {"formation_energy_eV_per_atom": -0.357, "energy_above_hull_meV_per_atom": 17, "cohesive_energy_eV_per_atom": 4.1, "band_gap_eV": 0.0, "states_at_fermi_level_per_eV_per_atom": 0.33, "unenhanced_sommerfeld_coefficient_mJ_per_K2_per_mol_of_atoms": 0.78, "density_g_per_cm3": 15.65, "volume_Å3_per_atom": 16.94, "magnetic_order": "antiferromagnetic", "kind_of_order_is_decided_in_this_method": true, "net_moment_μB_per_formula_unit": 0.0, "formation_energy_with_spin_orbit_eV_per_atom": -0.387, "band_gap_with_spin_orbit_eV": 0.0, "states_at_fermi_level_with_spin_orbit_per_eV_per_atom": 0.34, "dimensions_of_bonding": 3, "is_polar": false, "nearest_neighbours_Å": {"Au–Au": 2.8, "Ti–Au": 2.81}, "neighbours": {"Ti": "12 Au at 2.81 to 2.93 Å [anticuboctahedron]", "Au1": "8 Au (2 at 2.80, 2 at 2.90 and 4 at 2.93 Å) and 4 Ti (2 at 2.81 and 2 at 2.93 Å) [anticuboctahedron]", "Au2": "8 Au at 2.80 to 2.95 Å and 4 Ti (1 at 2.82, 1 at 2.86 and 2 at 2.92 Å) [anticuboctahedron]"}, "lowest_mixture_of_other_formulas": [{"formula": "TiAu4", "space_group": "I4/m", "share_of_atoms": 0.625, "formation_energy_eV_per_atom": -0.305, "structure_is_from": "the Materials Project"}, {"formula": "TiAu2", "space_group": "Cmcm", "share_of_atoms": 0.375, "formation_energy_eV_per_atom": -0.489, "structure_is_from": "our own calculations"}], "energy_above_that_mixture_meV_per_atom": 17}, "structure": {"origin_choice": 2, "cell": {"a": 4.742, "b": 5.856, "c": 4.881}, "sites": [["Ti", "2a", 0.25, 0.25, 0.1588], ["Au", "2b", 0.25, 0.75, 0.1508], ["Au", "4e", 0.25, 0.0016, 0.6634]], "relaxed_in": "r²SCAN", "before_relaxation": {"source": "a calculated one from the Alexandria database", "space_group": "Pmmn", "origin_choice": 2, "cell": {"a": 4.771, "b": 5.966, "c": 4.884}, "sites": [["Ti", "2a", 0.25, 0.25, 0.1612], ["Au", "2b", 0.25, 0.75, 0.1538], ["Au", "4e", 0.25, 0.0013, 0.6668]]}}, "notes_on_the_results": {"notes": ["Learned potentials relaxed some other structures of this formula and put them higher, and DFT didn't calculate them, so one may still be lower. The nearest is in space group I4/mmm, and is estimated to lie about 45 meV per atom higher.", "The relaxed crystal is itself among the listed phases, one built by analogy with a form of HfAu₃."]}, "run_times": {"relaxation_and_ground_state": ["The learned potential PET-MAD, first guess at the structure, which DFT may not use (8 atoms): 16 s on 4 vCPUs (Intel Xeon).", "Our DFT code, r²SCAN single point, 9 runs: from 6 s (8 atoms, 72 k-points, spin-polarised) to 69 s (8 atoms, 672 k-points, spin-polarised) on 4 vCPUs, summing to 2.9 min.", "Our DFT code, r²SCAN single point, 4 runs (spin-polarised): from 8 s (16 atoms, 120 k-points, light settings) to 10 s (8 atoms, 672 k-points) on 16 vCPUs (AMD EPYC), summing to 37 s.", "Our DFT code, r²SCAN relaxation, 2 runs (8 atoms, 300 k-points, spin-polarised): 46 s (6 steps) and 57 s (4 steps) on 4 vCPUs (Intel Xeon 6975P-C).", "Our DFT code, r²SCAN single point (16 atoms, 120 k-points, spin-polarised, light settings): 2.7 min on 4 vCPUs (Intel Xeon Platinum 8488C).", "Our DFT code, r²SCAN single point, 3 runs (16 atoms, spin-polarised, light settings): from 24 s to 87 s (both of those: 128 k-points) on 16 vCPUs, summing to 2.5 min.", "Our DFT code, r²SCAN single point with band energies (8 atoms, 672 k-points, bands at 270 k-points, spin-polarised): 2.4 min on 4 vCPUs (Intel Xeon 6975P-C).", "Our DFT code, r²SCAN single point with density of states (8 atoms, 180 k-points, 1,440-point k-mesh for the density of states, spin-polarised): 56 s on 4 vCPUs (AMD EPYC).", "Our DFT code, r²SCAN+SOC single point with density of states (8 atoms, 180 k-points, 1,440-point k-mesh for the density of states): 16 min on 4 vCPUs (Intel Xeon Platinum 8488C).", "Together these used 2.6 vCPU-hours."]}}